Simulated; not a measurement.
{"material": "amorphous La₀.₈Zr₀.₂O₁.₆ on Si₃Ge", "family": "amorphous insulators on silicon, germanium and other cubic channels", "design": {"channel": "Si3Ge", "host": "La", "guest": "Zr", "share": 0.2, "nitrogen": 0}, "what": "one periodic stack of amorphous La₀.₈Zr₀.₂O₁.₆ and Si₃Ge(001), with two interfaces", "formula": "La32Zr8Ge24O80Si64", "method": "A stack is periodic, with two abrupt interfaces on Si₃Ge(001), and has no native oxide, interlayer, hydrogen or fixed charge. The insulator has just enough extra anions to take the electrons of the faces' cut bonds. The channel is an unstrained, ordered cell of eight atoms, and not a random alloy. The insulator was melted and quenched between the faces by the learned potential PET-MAD, with every mass set to 25 u, under restraints that keep the channel whole, its back bonds free of anions, the anions apart and the film unpolarised. Then r²SCAN relaxed it for up to about eight steps at one k-point, with the channel's inner planes held, and lined up the two sides by the potentials at their atoms. The insulator's edges are medians over 6 cells of the glass alone, which PET-MAD quenched and r²SCAN relaxed. They are from PBE0 with 1/ε∞ of exact exchange, in one snapshot of PET-MAD's zero-point and 300 K vibrations. The channel's edges are HSE06's at r²SCAN's lattice, with the valence edge raised as spin–orbit coupling raises r²SCAN's. The code is our DFT code, but for the channel's lattice and spin–orbit shift and the glass's ε∞, which are VASP's.", "check_against_measurements": {"summary": "This method failed its check, against internal photoemission from one group on 12 channels and photoemission from seven groups on silicon. Between channels, a change in the insulator's conduction edge over the channel's valence edge was 0.68 eV off (root mean square), where 0.5 was allowed and predicting no change gives 0.70. A change of insulator was 0.69 eV off for electrons, against 0.64, and 0.87 for holes, against 0.92. Without silica, both were about twice as far off as predicting no change. Against internal photoemission, the conduction edges of insulators other than silica lay 0.5 eV too low on silicon, on average, and 0.5 eV too high on germanium. Barriers for holes were 0.7 eV too high on average, and Al₂O₃'s and HfO₂'s on silicon 0.9 to 2.3 eV too high. Nine of the alloy channels weren't compared, SiGe among them. The channel's gap, which the barrier for electrons subtracts, is unchecked, as are the density, the permittivity and the bonds.", "properties": {}}, "caveats": ["The potential feels no long-range field, and it sets where the ions near the interface end up, and so the interface's dipole. Melting eight pairs again in r²SCAN moved their mean barriers by up to 0.7 eV, and the standard errors leave that out.", "A stack has a gap if r²SCAN gives it over 0.3 eV at its one k-point. The others are averaged in, and the mean is unsound if they are the majority.", "By our own rule, a cell is partly crystallised if its cations' strongest Bragg peak is over half a perfect crystal's. Glassy ones have 0.15 to 0.4 of it, and some lie between.", "The hybrid's gaps of these glasses can miss those of real films by about 2 eV either way. Silica's is 9.9 eV against a measured 8.9 (Afanas'ev and Stesmans, 2000)."], "against_photoemission": "This very pair wasn't compared. In the check's AlLaO₃ on Si, the insulator's conduction edge over the channel's valence edge is within 0.1 eV of one group's measured value, and the barrier for holes is 0.36 eV above what follows from that group's gap of the insulator. In the check's LaLuO₃ on Si, the insulator's conduction edge over the channel's valence edge is 0.12 eV below one group's measured value, and the barrier for holes is 0.21 eV above what follows from that group's gap of the insulator. In the check's LaScO₃ on Si, the insulator's conduction edge over the channel's valence edge is 0.18 eV below one group's measured value, and the barrier for holes is within 0.1 eV of what follows from that group's gap of the insulator. This design may miss by another amount.", "this_stack": {"electron_barrier_ev": 2.214, "hole_barrier_ev": 2.346, "r2scan_gap_at_one_k_point_ev": 1.04}, "mean_of_all_stacks": {"electron_barrier_ev": 2.069, "hole_barrier_ev": 2.49, "percent_with_a_gap": 100.0}, "partly_crystallised": false, "strongest_bragg_peak_of_the_cations": 0.377, "mean_atom_of_the_channel_faces": {"bonds_to_insulator_anions": 2.0, "bonds_to_insulator_cations": 0.0, "bonds_along_the_face": 0.0, "share_with_under_four_bonds": 0.0}, "largest_force_left_ev_angstrom": 0.059, "quench_ps": 13.8, "structure_from_learned_potential": {"lattice_angstrom": [[10.99, 0.0, 0.0], [0.0, 10.99, 0.0], [0.0, 0.0, 31.732]], "sites_fractional": [["Si", 0.9739, 0.9877, 0.4331], ["Si", 0.2733, 0.2722, 0.4376], ["Si", 0.0114, 0.5272, 0.4368], ["Si", 0.2195, 0.729, 0.4379], ["Si", 0.5162, 0.0142, 0.4348], ["Si", 0.7175, 0.2286, 0.4307], ["Si", 0.477, 0.4806, 0.4323], ["Si", 0.7765, 0.7706, 0.4343], ["Ge", 0.12, 0.374, 0.3953], ["Si", 0.375, 0.1272, 0.393], ["Ge", 0.1192, 0.8727, 0.3928], ["Si", 0.3658, 0.6251, 0.3929], ["Ge", 0.6137, 0.3716, 0.3887], ["Si", 0.8697, 0.1279, 0.3901], ["Ge", 0.6213, 0.868, 0.3926], ["Si", 0.8793, 0.6307, 0.3904], ["Si", 0.9989, 0.2503, 0.348], ["Ge", 0.2493, 0.0005, 0.3486], ["Si", 0.9999, 0.751, 0.3458], ["Ge", 0.2458, 0.4989, 0.3474], ["Si", 0.4944, 0.2447, 0.3454], ["Ge", 0.7472, 0.9976, 0.3465], ["Si", 0.4945, 0.7452, 0.3482], ["Ge", 0.7501, 0.501, 0.3478], ["Si", 0.1236, 0.1264, 0.303], ["Si", 0.3764, 0.3736, 0.303], ["Si", 0.1236, 0.6264, 0.303], ["Si", 0.3764, 0.8736, 0.303], ["Si", 0.6236, 0.1264, 0.303], ["Si", 0.8764, 0.3736, 0.303], ["Si", 0.6236, 0.6264, 0.303], ["Si", 0.8764, 0.8736, 0.303], ["Si", 0.9986, 0.0014, 0.2607], ["Si", 0.2514, 0.2486, 0.2607], ["Si", 0.9986, 0.5014, 0.2607], ["Si", 0.2514, 0.7486, 0.2607], ["Si", 0.4986, 0.0014, 0.2607], ["Si", 0.7514, 0.2486, 0.2607], ["Si", 0.4986, 0.5014, 0.2607], ["Si", 0.7514, 0.7486, 0.2607], ["Ge", 0.1236, 0.3736, 0.2174], ["Si", 0.3764, 0.1264, 0.2174], ["Ge", 0.1236, 0.8736, 0.2174], ["Si", 0.3764, 0.6264, 0.2174], ["Ge", 0.6236, 0.3736, 0.2174], ["Si", 0.8764, 0.1264, 0.2174], ["Ge", 0.6236, 0.8736, 0.2174], ["Si", 0.8764, 0.6264, 0.2174], ["Si", 0.9986, 0.2486, 0.1732], ["Ge", 0.2514, 0.0014, 0.1732], ["Si", 0.9986, 0.7486, 0.1732], ["Ge", 0.2514, 0.5014, 0.1732], ["Si", 0.4986, 0.2486, 0.1732], ["Ge", 0.7514, 0.0014, 0.1732], ["Si", 0.4986, 0.7486, 0.1732], ["Ge", 0.7514, 0.5014, 0.1732], ["Si", 0.1236, 0.1264, 0.1299], ["Si", 0.3764, 0.3736, 0.1299], ["Si", 0.1236, 0.6264, 0.1299], ["Si", 0.3764, 0.8736, 0.1299], ["Si", 0.6236, 0.1264, 0.1299], ["Si", 0.8764, 0.3736, 0.1299], ["Si", 0.6236, 0.6264, 0.1299], ["Si", 0.8764, 0.8736, 0.1299], ["Si", 0.0023, 0.9995, 0.0875], ["Si", 0.2507, 0.249, 0.0889], ["Si", 0.9995, 0.4997, 0.0859], ["Si", 0.2552, 0.7469, 0.0867], ["Si", 0.5038, 0.9958, 0.0869], ["Si", 0.7573, 0.2449, 0.0858], ["Si", 0.5065, 0.4939, 0.0882], ["Si", 0.7548, 0.7458, 0.087], ["Ge", 0.1249, 0.3686, 0.0436], ["Si", 0.3755, 0.1235, 0.0477], ["Ge", 0.1263, 0.8719, 0.0439], ["Si", 0.3883, 0.6216, 0.0464], ["Ge", 0.6293, 0.3665, 0.0423], ["Si", 0.8885, 0.1256, 0.0421], ["Ge", 0.6322, 0.8699, 0.0422], ["Si", 0.8769, 0.6235, 0.0417], ["Si", 0.0245, 0.2314, 0.9972], ["Ge", 0.2386, 0.0219, 0.0002], ["Si", 0.9904, 0.7613, 0.001], ["Ge", 0.2767, 0.481, 0.0032], ["Si", 0.4838, 0.2517, 0.0041], ["Ge", 0.7839, 0.9808, 0.9971], ["Si", 0.5261, 0.7211, 0.0019], ["Ge", 0.7357, 0.5109, 0.9944], ["O", 0.263, 0.7931, 0.4813], ["La", 0.7925, 0.6681, 0.6827], ["O", 0.2487, 0.52, 0.9504], ["O", 0.9998, 0.6965, 0.6812], ["O", 0.3475, 0.5818, 0.5301], ["O", 0.1652, 0.0889, 0.8195], ["O", 0.8856, 0.6613, 0.9007], ["O", 0.9395, 0.4815, 0.4788], ["O", 0.3667, 0.3475, 0.6155], ["O", 0.7564, 0.2786, 0.4767], ["O", 0.0612, 0.2409, 0.5654], ["O", 0.2792, 0.291, 0.883], ["O", 0.9331, 0.2564, 0.7486], ["La", 0.1489, 0.7539, 0.8197], ["O", 0.9713, 0.0805, 0.8883], ["La", 0.4089, 0.692, 0.7383], ["O", 0.9501, 0.8562, 0.8201], ["O", 0.475, 0.9657, 0.481], ["La", 0.6102, 0.4508, 0.5977], ["O", 0.7197, 0.1253, 0.6912], ["O", 0.5721, 0.7218, 0.7913], ["Zr", 0.7021, 0.6162, 0.8937], ["O", 0.7815, 0.4655, 0.6514], ["O", 0.8237, 0.5487, 0.7439], ["La", 0.7958, 0.7258, 0.7936], ["La", 0.4037, 0.1501, 0.6307], ["La", 0.6101, 0.1786, 0.5291], ["O", 0.8213, 0.1075, 0.5427], ["O", 0.7654, 0.4729, 0.9406], ["O", 0.534, 0.5404, 0.8832], ["O", 0.5516, 0.5488, 0.4681], ["La", 0.5623, 0.4708, 0.8095], ["La", 0.0977, 0.2181, 0.7009], ["O", 0.3488, 0.855, 0.7975], ["La", 0.4527, 0.787, 0.6289], ["O", 0.6263, 0.6313, 0.9784], ["O", 0.3688, 0.8817, 0.6943], ["Zr", 0.3737, 0.3624, 0.7376], ["O", 0.5479, 0.0076, 0.7817], ["La", 0.6168, 0.94, 0.7139], ["O", 0.391, 0.1349, 0.5582], ["La", 0.2802, 0.9994, 0.5176], ["O", 0.09, 0.9506, 0.5581], ["La", 0.4472, 0.366, 0.9126], ["O", 0.7834, 0.1249, 0.8321], ["O", 0.2456, 0.7009, 0.6314], ["Zr", 0.6068, 0.1659, 0.8186], ["La", 0.2665, 0.7405, 0.9248], ["O", 0.1277, 0.8661, 0.8874], ["La", 0.1894, 0.6958, 0.5555], ["O", 0.1877, 0.3454, 0.757], ["La", 0.1769, 0.0906, 0.8922], ["O", 0.3611, 0.5096, 0.7892], ["O", 0.8245, 0.426, 0.5557], ["La", 0.9519, 0.2496, 0.5027], ["O", 0.1805, 0.601, 0.8721], ["O", 0.9636, 0.3021, 0.9583], ["O", 0.1191, 0.6232, 0.4527], ["O", 0.0681, 0.6973, 0.9645], ["La", 0.9737, 0.408, 0.6099], ["O", 0.524, 0.1911, 0.9598], ["O", 0.1695, 0.4963, 0.584], ["O", 0.5364, 0.035, 0.8622], ["La", 0.7351, 0.3352, 0.712], ["La", 0.3154, 0.0583, 0.7684], ["O", 0.1145, 0.4115, 0.6649], ["La", 0.496, 0.711, 0.5088], ["O", 0.9397, 0.6885, 0.5467], ["O", 0.7874, 0.8374, 0.7336], ["O", 0.6332, 0.2195, 0.6057], ["O", 0.4571, 0.5763, 0.6249], ["O", 0.3759, 0.3787, 0.4517], ["La", 0.149, 0.8535, 0.6845], ["O", 0.3917, 0.3634, 0.9896], ["O", 0.6598, 0.6299, 0.556], ["Zr", 0.2857, 0.509, 0.6372], ["O", 0.8958, 0.863, 0.9802], ["La", 0.204, 0.4163, 0.8284], ["O", 0.9737, 0.3626, 0.8674], ["O", 0.1925, 0.7272, 0.7426], ["O", 0.3399, 0.2054, 0.7041], ["O", 0.885, 0.9718, 0.6106], ["Zr", 0.7476, 0.0939, 0.6299], ["La", 0.8242, 0.2215, 0.9006], ["Zr", 0.8136, 0.5821, 0.5235], ["O", 0.5834, 0.7398, 0.6879], ["O", 0.6195, 0.1204, 0.4467], ["La", 0.0895, 0.5492, 0.7249], ["O", 0.2231, 0.2241, 0.4829], ["La", 0.8961, 0.9077, 0.5337], ["O", 0.301, 0.9885, 0.9498], ["Zr", 0.035, 0.0886, 0.6008], ["O", 0.5438, 0.4289, 0.7284], ["O", 0.7419, 0.7205, 0.481], ["Zr", 0.5085, 0.8629, 0.8302], ["La", 0.3196, 0.3713, 0.5387], ["O", 0.3664, 0.836, 0.56], ["O", 0.9262, 0.2027, 0.6392], ["O", 0.4522, 0.7912, 0.9661], ["La", 0.9686, 0.0617, 0.7946], ["O", 0.683, 0.7897, 0.8705], ["O", 0.4158, 0.8315, 0.8825], ["La", 0.9099, 0.8738, 0.8965], ["O", 0.1252, 0.1315, 0.9794], ["O", 0.5281, 0.3579, 0.5384], ["La", 0.0216, 0.511, 0.9208], ["O", 0.0463, 0.5592, 0.7976], ["O", 0.6927, 0.3134, 0.7852], ["La", 0.5205, 0.9765, 0.9302], ["O", 0.1717, 0.0745, 0.6407], ["O", 0.1155, 0.0235, 0.7353], ["O", 0.7457, 0.0225, 0.9442], ["O", 0.7495, 0.5454, 0.838], ["O", 0.438, 0.2528, 0.7893], ["O", 0.8712, 0.8834, 0.4487], ["O", 0.31, 0.5173, 0.7018], ["La", 0.8892, 0.4042, 0.8022], ["O", 0.6022, 0.2866, 0.8675], ["O", 0.0139, 0.0416, 0.4788], ["O", 0.601, 0.9772, 0.6349]]}, "structure_after_r2scan": {"lattice_angstrom": [[10.99, 0.0, 0.0], [0.0, 10.99, 0.0], [0.0, 0.0, 31.732]], "sites_fractional": [["Si", 0.9678, 0.9938, 0.4329], ["Si", 0.273, 0.2731, 0.436], ["Si", 0.0102, 0.5305, 0.4345], ["Si", 0.218, 0.7329, 0.4359], ["Si", 0.5122, 0.0188, 0.4338], ["Si", 0.7138, 0.2329, 0.4293], ["Si", 0.4722, 0.4854, 0.4307], ["Si", 0.774, 0.7729, 0.4335], ["Ge", 0.1181, 0.3745, 0.395], ["Si", 0.3733, 0.1296, 0.3914], ["Ge", 0.1153, 0.8787, 0.3928], ["Si", 0.3626, 0.6287, 0.3913], ["Ge", 0.6116, 0.3768, 0.3879], ["Si", 0.8673, 0.1324, 0.3893], ["Ge", 0.6166, 0.8686, 0.393], ["Si", 0.877, 0.6336, 0.3893], ["Si", 0.9989, 0.2508, 0.3473], ["Ge", 0.2489, 0.0008, 0.3477], ["Si", 0.0001, 0.7526, 0.3454], ["Ge", 0.2451, 0.4985, 0.3468], ["Si", 0.4956, 0.2461, 0.3448], ["Ge", 0.7458, 0.9972, 0.3467], ["Si", 0.494, 0.7455, 0.3474], ["Ge", 0.7505, 0.5019, 0.3469], ["Si", 0.1236, 0.1264, 0.303], ["Si", 0.3764, 0.3736, 0.303], ["Si", 0.1236, 0.6264, 0.303], ["Si", 0.3764, 0.8736, 0.303], ["Si", 0.6236, 0.1264, 0.303], ["Si", 0.8764, 0.3736, 0.303], ["Si", 0.6236, 0.6264, 0.303], ["Si", 0.8764, 0.8736, 0.303], ["Si", 0.9986, 0.0014, 0.2607], ["Si", 0.2514, 0.2486, 0.2607], ["Si", 0.9986, 0.5014, 0.2607], ["Si", 0.2514, 0.7486, 0.2607], ["Si", 0.4986, 0.0014, 0.2607], ["Si", 0.7514, 0.2486, 0.2607], ["Si", 0.4986, 0.5014, 0.2607], ["Si", 0.7514, 0.7486, 0.2607], ["Ge", 0.1236, 0.3736, 0.2174], ["Si", 0.3764, 0.1264, 0.2174], ["Ge", 0.1236, 0.8736, 0.2174], ["Si", 0.3764, 0.6264, 0.2174], ["Ge", 0.6236, 0.3736, 0.2174], ["Si", 0.8764, 0.1264, 0.2174], ["Ge", 0.6236, 0.8736, 0.2174], ["Si", 0.8764, 0.6264, 0.2174], ["Si", 0.9986, 0.2486, 0.1732], ["Ge", 0.2514, 0.0014, 0.1732], ["Si", 0.9986, 0.7486, 0.1732], ["Ge", 0.2514, 0.5014, 0.1732], ["Si", 0.4986, 0.2486, 0.1732], ["Ge", 0.7514, 0.0014, 0.1732], ["Si", 0.4986, 0.7486, 0.1732], ["Ge", 0.7514, 0.5014, 0.1732], ["Si", 0.1236, 0.1264, 0.1299], ["Si", 0.3764, 0.3736, 0.1299], ["Si", 0.1236, 0.6264, 0.1299], ["Si", 0.3764, 0.8736, 0.1299], ["Si", 0.6236, 0.1264, 0.1299], ["Si", 0.8764, 0.3736, 0.1299], ["Si", 0.6236, 0.6264, 0.1299], ["Si", 0.8764, 0.8736, 0.1299], ["Si", 0.0034, 0.9989, 0.0875], ["Si", 0.2504, 0.2495, 0.0888], ["Si", 1.0, 0.4992, 0.0862], ["Si", 0.2557, 0.7472, 0.0868], ["Si", 0.5041, 0.9956, 0.087], ["Si", 0.7569, 0.2455, 0.0859], ["Si", 0.5066, 0.4938, 0.0879], ["Si", 0.7544, 0.7464, 0.0869], ["Ge", 0.1254, 0.3702, 0.0433], ["Si", 0.3765, 0.1241, 0.048], ["Ge", 0.1288, 0.8732, 0.0435], ["Si", 0.3886, 0.6229, 0.0461], ["Ge", 0.6301, 0.3671, 0.0418], ["Si", 0.8891, 0.1266, 0.0425], ["Ge", 0.6323, 0.8719, 0.0419], ["Si", 0.8786, 0.6244, 0.0421], ["Si", 0.0252, 0.2317, 0.9973], ["Ge", 0.24, 0.0242, 0.0002], ["Si", 0.9918, 0.7627, 0.0012], ["Ge", 0.2778, 0.4817, 0.0031], ["Si", 0.4832, 0.2527, 0.0041], ["Ge", 0.7856, 0.9821, 0.9975], ["Si", 0.5272, 0.7231, 0.0016], ["Ge", 0.7369, 0.5134, 0.995], ["O", 0.2647, 0.7965, 0.4788], ["La", 0.7855, 0.666, 0.6822], ["O", 0.2467, 0.5206, 0.9507], ["O", 0.9922, 0.6965, 0.6807], ["O", 0.3321, 0.5806, 0.5274], ["O", 0.1712, 0.0773, 0.8192], ["O", 0.8858, 0.6597, 0.9005], ["O", 0.9376, 0.4848, 0.4763], ["O", 0.3622, 0.354, 0.6157], ["O", 0.7461, 0.2823, 0.4758], ["O", 0.0605, 0.2412, 0.5647], ["O", 0.2788, 0.2887, 0.8818], ["O", 0.9264, 0.2562, 0.7468], ["La", 0.15, 0.7559, 0.82], ["O", 0.9708, 0.078, 0.8865], ["La", 0.4067, 0.6952, 0.7387], ["O", 0.9504, 0.8559, 0.8201], ["O", 0.4719, 0.9816, 0.4812], ["La", 0.5992, 0.4507, 0.5973], ["O", 0.7105, 0.1281, 0.6866], ["O", 0.5742, 0.7174, 0.7916], ["Zr", 0.7018, 0.6149, 0.8941], ["O", 0.7735, 0.466, 0.649], ["O", 0.8232, 0.5437, 0.7421], ["La", 0.8037, 0.7187, 0.7933], ["La", 0.4003, 0.1543, 0.6315], ["La", 0.593, 0.1783, 0.5282], ["O", 0.7994, 0.1088, 0.5465], ["O", 0.7683, 0.474, 0.9417], ["O", 0.5337, 0.5399, 0.8841], ["O", 0.5464, 0.5546, 0.4661], ["La", 0.5601, 0.4752, 0.8092], ["La", 0.0939, 0.2205, 0.7014], ["O", 0.355, 0.8511, 0.7958], ["La", 0.445, 0.7957, 0.6297], ["O", 0.6279, 0.6326, 0.9787], ["O", 0.3657, 0.8939, 0.6957], ["Zr", 0.3695, 0.3645, 0.7386], ["O", 0.5504, 0.0081, 0.7808], ["La", 0.6212, 0.9433, 0.7128], ["O", 0.3785, 0.1372, 0.5587], ["La", 0.273, 0.0024, 0.5169], ["O", 0.0864, 0.9526, 0.5573], ["La", 0.4454, 0.3646, 0.9121], ["O", 0.7902, 0.1448, 0.8299], ["O", 0.2384, 0.7059, 0.633], ["Zr", 0.6064, 0.1699, 0.8174], ["La", 0.2678, 0.7409, 0.9247], ["O", 0.1276, 0.8656, 0.8884], ["La", 0.1813, 0.6988, 0.5569], ["O", 0.1809, 0.3488, 0.7578], ["La", 0.1776, 0.0886, 0.8916], ["O", 0.3576, 0.5106, 0.7892], ["O", 0.8329, 0.4224, 0.552], ["La", 0.9355, 0.2592, 0.5059], ["O", 0.1817, 0.602, 0.8719], ["O", 0.9643, 0.3, 0.9579], ["O", 0.1172, 0.6273, 0.4497], ["O", 0.0667, 0.7009, 0.9636], ["La", 0.9681, 0.4092, 0.6113], ["O", 0.5234, 0.1916, 0.9598], ["O", 0.1626, 0.5003, 0.585], ["O", 0.5545, 0.0306, 0.8615], ["La", 0.7299, 0.3347, 0.7103], ["La", 0.3179, 0.0525, 0.7656], ["O", 0.1103, 0.415, 0.6654], ["La", 0.4857, 0.7059, 0.5111], ["O", 0.9363, 0.6941, 0.5453], ["O", 0.7856, 0.8341, 0.734], ["O", 0.6186, 0.2219, 0.6044], ["O", 0.4491, 0.5841, 0.6219], ["O", 0.3729, 0.3818, 0.4488], ["La", 0.1405, 0.8563, 0.6852], ["O", 0.3905, 0.3635, 0.9894], ["O", 0.6593, 0.6241, 0.5545], ["Zr", 0.28, 0.5141, 0.638], ["O", 0.8959, 0.864, 0.9809], ["La", 0.1981, 0.4186, 0.8291], ["O", 0.9781, 0.362, 0.8673], ["O", 0.1876, 0.7315, 0.7427], ["O", 0.3353, 0.2103, 0.7035], ["O", 0.8849, 0.973, 0.6099], ["Zr", 0.7405, 0.095, 0.625], ["La", 0.8251, 0.2195, 0.9002], ["Zr", 0.8124, 0.5838, 0.5223], ["O", 0.5789, 0.7453, 0.6869], ["O", 0.6187, 0.1222, 0.443], ["La", 0.0836, 0.5529, 0.7257], ["O", 0.2284, 0.221, 0.4813], ["La", 0.8913, 0.9106, 0.5347], ["O", 0.3015, 0.9883, 0.9502], ["Zr", 0.0336, 0.0907, 0.6014], ["O", 0.5375, 0.4297, 0.7267], ["O", 0.7421, 0.7223, 0.4803], ["Zr", 0.5139, 0.8624, 0.8296], ["La", 0.3056, 0.3694, 0.5399], ["O", 0.3609, 0.8345, 0.5593], ["O", 0.9241, 0.2049, 0.6383], ["O", 0.4557, 0.79, 0.9645], ["La", 0.9717, 0.0598, 0.7957], ["O", 0.6822, 0.7872, 0.8717], ["O", 0.4133, 0.8393, 0.881], ["La", 0.9115, 0.8703, 0.8972], ["O", 0.1261, 0.1323, 0.9796], ["O", 0.5153, 0.3599, 0.5372], ["La", 0.02, 0.5097, 0.9212], ["O", 0.0354, 0.5672, 0.7983], ["O", 0.6866, 0.3168, 0.7833], ["La", 0.5235, 0.9763, 0.9291], ["O", 0.1684, 0.0741, 0.6412], ["O", 0.1105, 0.0246, 0.7351], ["O", 0.7467, 0.0231, 0.9449], ["O", 0.749, 0.5421, 0.8384], ["O", 0.4381, 0.2504, 0.7879], ["O", 0.8669, 0.8871, 0.4466], ["O", 0.3066, 0.5207, 0.702], ["La", 0.8851, 0.3968, 0.802], ["O", 0.5972, 0.2863, 0.8666], ["O", 0.0022, 0.0493, 0.4789], ["O", 0.5993, 0.9758, 0.6307]]}, "definitions": "The barrier for holes is the channel's valence edge less the insulator's, and that for electrons is the insulator's conduction edge less the channel's. By our own rule, the glass's valence edge passes over one filled level for every 20 anions, which in oxides usually puts it 0.2 to 0.7 eV under the highest, and with nitrogen can put it further. Its conduction edge passes over up to as many empty levels that are spread over fewer than ten atoms.", "run_times": ["r²SCAN and HSE06 on the channel's crystal in our DFT code (8 atoms): 120 s on 16 vCPUs (Intel Xeon).", "melt, quench and vibrations of the glass with PET-MAD, 6 runs (91 atoms): 1,679 to 1,784 s each on 4 vCPUs (AMD EPYC).", "r²SCAN relaxation of the glass in our DFT code, 6 runs (91 atoms): 136 to 759 s each on 16 vCPUs (AMD EPYC, Intel Xeon).", "levels of the glass in our DFT code, once with HSE06 and twice with dielectric-dependent PBE0, 6 runs (91 atoms): 269 to 463 s each on 16 vCPUs (AMD EPYC, Intel Xeon).", "melt and quench of the insulator on the channel with PET-MAD, 10 runs (208 atoms): 804 to 1,732 s each on 16 vCPUs (AMD EPYC, Intel Xeon).", "r²SCAN relaxation of the stack in our DFT code, 10 runs (208 atoms): 160 to 319 s each on 16 vCPUs (AMD EPYC, Intel Xeon)."]}